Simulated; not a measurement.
{"formula": "CrMoO3", "space_group": "R-3", "property": "Bader charges", "method": {"name": "r²SCAN+U (U = 1 eV on Cr and 2.7 eV on Mo), with Bader's analysis of the density", "program": "our DFT code", "known_error": "In our tests on over 100 crystals, our DFT code's and VASP's mean charges of an element differed by 0.01 e in the median, and by about 0.3 e at most, in perchlorates, where our DFT code's match a calculation with all the electrons."}, "notes": ["A Bader charge is not an oxidation state: in a salt it's usually smaller, and in an alloy it also counts how the atoms share the space.", "Our own script averages the atoms' charges, and gives any maximum of the density on a bond between two like atoms of a non-metal or metalloid to those atoms.", "The remaining notes are on the crystal's structure and ground state.", "In r²SCAN+U, our DFT code puts Mo₂O₃, of which our lists have no measured sample, 0.2 eV per Mo below a mixture of Mo and MoO₂, with the metal at its fitted energy. VASP, whose U acts on other orbitals, puts it 0.1 eV above. So the energy of a reaction in which trivalent Mo changes its valence is unsure by a few tenths of an eV per Mo, which can bear on the energy above the hull.", "The gap in r²SCAN+U may be too narrow, but a U on Mo or W can also open a gap in a crystal that is really a metal.", "r²SCAN+U can choose the wrong magnetic order, or give one to a crystal that really has none."], "caution": "The crystal's structure or ground state is in some doubt; see the notes after the results.", "structure": {"cell": {"a": 5.094, "c": 14.424}, "sites": [["Cr", "6c", 0, 0, 0.1552], ["Mo", "6c", 0, 0, 0.3468], ["O", "18f", 0.0118, 0.3138, 0.7553]], "relaxed_in": "r²SCAN+U (U = 1 eV on Cr and 2.7 eV on Mo)", "starting_structure": "a calculated one from the Open Quantum Materials Database"}, "values": {"mean_charges_e": {"Cr": 1.86, "Mo": 1.94, "O": -1.27}, "mean_basin_volumes_Å3": {"Cr": 7.7, "Mo": 11.9, "O": 11.4}}, "ground_state": {"method": "r²SCAN+U", "program": "our DFT code", "energy_above_hull_meV_per_atom": 2, "magnetic_order": "antiferromagnetic"}, "notes_on_the_results": {"notes": ["The remaining notes are on the crystal's structure and ground state.", "A U works against bonds between atoms of Mo or W, and favours moments in their place: in our tests with r²SCAN, it removed the pairs of MoO₂'s measured structure, and took the real La₂Mo₂O₇ from 9 to 67 meV per atom above the hull. Here such atoms have moments and lie near enough to bond, so those moments, the structure and any gap may be false, and the crystal may seem more stable than it is."]}, "run_times": {"this_property": ["Our DFT code, r²SCAN+U single point with Bader charges (10 atoms, 432 k-points, spin-polarised): 21 s on 16 vCPUs (AMD EPYC)."]}}